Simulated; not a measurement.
{"formula": "MnMoO4", "space_group": "C2/m", "property": "relaxed structure and ground state", "method": {"name": "r²SCAN+rVV10", "program": "dft", "in_general": "The crystal is relaxed with density functional theory in a plane-wave PAW code, using r²SCAN+rVV10, with spin. That is r²SCAN, a meta-GGA functional, with the nonlocal rVV10 term for dispersion forces. DFT starts from a learned potential's guess (PET-MAD or PET-OMat) where that lies near the starting structure, and from the starting structure too where the guess goes far. A few collinear magnetic orders are tried wherever a moment survives, and the relaxation keeps the starting symmetry unless such an order lowers it. All this is at 0 K, for perfectly ordered crystals, without zero-point energy, spin–orbit coupling or a Hubbard U."}, "values": {"volume_Å3_per_atom": 13.95, "density_g_per_cm3": 4.26, "formation_energy_eV_per_atom": -2.149, "cohesive_energy_eV_per_atom": 5.63, "band_gap_eV": 1.8, "least_direct_gap_eV": 1.83, "magnetic_order": "antiferromagnetic", "net_spin_moment_μB_per_formula_unit": 0.0, "largest_atomic_spin_moment_μB": 4.05}, "structure": {"cell": {"a": 10.438, "b": 9.42, "c": 7.122, "beta": 107.04}, "sites": [["Mn", "4g", 0, 0.1835, 0], ["Mn", "4i", 0.2059, 0, 0.3623], ["Mo", "4h", 0, 0.2487, 0.5], ["Mo", "4i", 0.2684, 0, 0.9048], ["O", "4i", 0.1415, 0, 0.0375], ["O", "4i", 0.1962, 0, 0.6477], ["O", "8j", 0.042, 0.1523, 0.3065], ["O", "8j", 0.1363, 0.3459, 0.0298], ["O", "8j", 0.14, 0.3537, 0.6093]], "relaxed_in": "r²SCAN+rVV10", "starting_structure": "a measured one from the Crystallography Open Database", "before_relaxation": {"space_group": "C2/m", "cell": {"a": 10.469, "b": 9.516, "c": 7.143, "beta": 106.28}, "sites": [["Mn", "4g", 0, 0.183, 0], ["Mn", "4i", 0.2047, 0, 0.3613], ["Mo", "4h", 0, 0.2516, 0.5], ["Mo", "4i", 0.2707, 0, 0.905], ["O", "4i", 0.1413, 0, 0.0365], ["O", "4i", 0.2029, 0, 0.6534], ["O", "8j", 0.0416, 0.1545, 0.3096], ["O", "8j", 0.1355, 0.3496, 0.0302], ["O", "8j", 0.1369, 0.3548, 0.6083]]}}, "measured": ["Measured at an unlisted temperature: a = 10.469 Å, b = 9.516 Å, c = 7.143 Å and β = 106.28° (Abrahams and Reddy, Journal of Chemical Physics 43, 2533, 1965; COD 1527061). The relaxed volume is 2.0% smaller. In the measured cell, the relaxed fractional coordinates put every atom within 0.08 Å of its measured place."], "notes_on_the_results": {"notes": ["Relaxed MnMoO₄: space group C2/m, 24 atoms in the primitive cell, 13.95 Å³ per atom, 4.26 g/cm³", "Neighbours: Mn1 and Mn2 have 6 O at 2.06 to 2.24 Å [MnO₆ octahedron, angles 79 to 99°]. Mo1 and Mo2 have 4 O at 1.74 to 1.84 Å [MoO₄ tetrahedron, angles 105 to 120°]. O1 has 1 Mo at 1.84 Å and 3 Mn (1 at 2.21 and 2 at 2.24 Å). O2, O4 and O5 have 1 Mo at 1.74 to 1.76 Å and 1 Mn at 2.06 to 2.08 Å (Mo–O–Mn 153 to 166°). O3 has 1 Mo at 1.81 Å and 2 Mn at 2.12 and 2.18 Å. The shortest Mn–Mn distance is 3.32 Å and Mn–Mo 3.51 Å.", "Formation energy: −2.149 eV per atom, from antiferromagnetic δ-Mn (space group Im-3m, lower in r²SCAN+rVV10 than its usual form), bcc Mo (space group Im-3m) and O₂ molecules.", "Magnetism: antiferromagnetic, with no net moment. Spins are parallel out to 5.08 Å, and opposed in all of the Mn2–Mn2 pairs at 5.22 Å and in all of the Mn1–Mn1 pairs at 5.37 Å. The moments within atomic spheres, whose radii are about 0.4 of each atom's shortest bond and so grow with it, are Mn1 ±4.04, Mn2 ±4.05, Mo2 ±0.04 μB.", "This is the lowest state found from 22 collinear starts. On the structure relaxed from parallel spins, rougher runs with fewer k-points give the states these energies in meV per Mn, by the share of pairs that are opposed: this order (none of Mn1–Mn2 at 3.32 Å, none of Mn2–Mn2 at 5.08 Å and all at 5.22 Å), −14.9; none of Mn1–Mn2 at 3.32 Å, half of Mn2–Mn2 at 5.08 Å and all at 5.22 Å, −13.4; none of Mn1–Mn2 at 3.32 Å, all of Mn2–Mn2 at 5.08 Å and none at 5.22 Å, −12.9; all of Mn1–Mn2 at 3.32 Å, none of Mn2–Mn2 at 5.08 Å and all at 5.22 Å, −8.7; parallel, 0. With the full k-points, and relaxed only where that promised a gain, this state lies 14.9 meV per Mn below parallel spins. Relaxing this order promised next to no gain, so its structure is the one to which the parallel start relaxed. The list leaves out further states, from −12.2 up.", "Band gap (r²SCAN+rVV10): 1.80 eV, indirect. The least direct gap is 1.83 eV. That is in the zone of the magnetic cell, which is twice as large as the crystal's primitive cell and folds its bands."]}, "run_times": {"this_calculation": ["The learned potential PET-OMat, first guess at the structure, which DFT may not use (24 atoms): 8 s on 4 vCPUs (AMD EPYC).", "r²SCAN+rVV10 single point, 26 runs (spin-polarised): from 6 s (24 atoms, 24 k-points, light settings) to 62 s (48 atoms, 72 k-points) on 16 vCPUs (Intel Xeon), summing to 9.4 min.", "r²SCAN+rVV10 single point, 4 runs (24 atoms, 18 k-points, spin-polarised, light settings): 21 to 25 s each on 4 vCPUs (Intel Xeon), summing to 90 s.", "r²SCAN+rVV10 relaxation (24 atoms, 32 k-points, spin-polarised, 7 steps): 19 s on 16 vCPUs (Intel Xeon).", "r²SCAN+rVV10 single point with band energies, 2 runs (48 atoms, 72 k-points, spin-polarised): 75 s (bands at 20 k-points) and 4.5 min (bands at 54 k-points) on 16 vCPUs (Intel Xeon).", "Together these used 4.2 vCPU-hours."]}}